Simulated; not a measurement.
{"formula": "CsZnGaAs2", "space_group": "C2/m", "property": "electric field gradients and quadrupole couplings", "method": {"name": "r²SCAN+rVV10", "program": "dft", "known_error": "In our tests on 74 crystals, 83 quadrupole couplings of various elements lay typically 10% from the measured ones, and within 25% four times in five, though small ones can be far off."}, "notes": ["The gradients are for atoms at rest. Vzz is the tensor's principal value of largest size. A coupling is the size of eQVzz/h, for the isotope's tabulated quadrupole moment Q (Stone, IAEA, INDC(NDS)-0833, 2021). A site's number counts its element's sites in the structure's order."], "caution": "The crystal's structure or ground state is in some doubt; see the notes after the results.", "values": {"sites": {"Cs": {"Vzz_1e21_V_per_m2": 9.47, "asymmetry": 0.38, "isotope": "133Cs", "quadrupole_coupling_size_MHz": 0.785, "highest_NQR_line_MHz": 0.166}, "Zn": {"Vzz_1e21_V_per_m2": 4.32, "asymmetry": 0.4, "isotope": "67Zn", "quadrupole_coupling_size_MHz": 12.7, "highest_NQR_line_MHz": 3.71}, "Ga": {"Vzz_1e21_V_per_m2": 6.81, "asymmetry": 0.25, "isotope": "69Ga", "quadrupole_coupling_size_MHz": 28.2, "highest_NQR_line_MHz": 14.2}, "As1": {"Vzz_1e21_V_per_m2": 10.6, "asymmetry": 0.76, "Vzz_axis": "along b", "isotope": "75As", "quadrupole_coupling_size_MHz": 80.0, "highest_NQR_line_MHz": 43.7}, "As2": {"Vzz_1e21_V_per_m2": -7.98, "asymmetry": 0.8, "Vzz_axis": "along b", "isotope": "75As", "quadrupole_coupling_size_MHz": 60.0, "highest_NQR_line_MHz": 33.0}}}, "structure": {"cell": {"a": 13.335, "b": 4.103, "c": 10.227, "beta": 98.3}, "sites": [["Cs", "4i", 0.1518, 0, 0.1574], ["Zn", "4i", 0.1775, 0, 0.5692], ["Ga", "4i", 0.4496, 0, 0.3309], ["As", "4i", 0.1169, 0, 0.7914], ["As", "4i", 0.3725, 0, 0.5587]], "relaxed_in": "r²SCAN+rVV10", "starting_structure": "a calculated one from the Alexandria database"}, "ground_state": {"method": "r²SCAN+rVV10", "program": "dft", "energy_above_hull_meV_per_atom": 54, "magnetic_order": "none"}, "notes_on_the_results": {"notes": ["By Löwdin's projections, As1's p orbital along the axis of Vzz holds 1.12 electrons, and the two across it 1.37 each on average; As2's p orbital along the axis of Vzz holds 1.52 electrons, and the two across it 1.32 each on average. These counts move charge from anions to cations, so they compare only between sites with like neighbours, and to about 0.03 electron. In our tests such counts followed large changes of a gradient, but not always those of about 10%.", "The remaining notes are on the crystal's structure and ground state.", "The crystal lies 54 meV per atom above another structure of this formula, one from our own calculations in space group P2_1/c.", "At its size, the gap in r²SCAN+rVV10 is typically 20 to 40% too narrow, by our tests, and can be under half the real one."]}, "run_times": {"this_property": ["r²SCAN+rVV10 single point with electric field gradients (10 atoms, 144 k-points): 12 s on 16 vCPUs (Intel Xeon).", "r²SCAN+rVV10 single point (10 atoms, 144 k-points): 17 s on 16 vCPUs (Intel Xeon).", "Together these used 7.7 vCPU-minutes."]}}